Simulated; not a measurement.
{"formula": "Ba2PtGaO6", "space_group": "R-3m", "property": "relaxed structure and formation energy", "method": {"name": "r²SCAN", "program": "our DFT code", "known_error": "On oxides and halides in our tests, it missed measured formation enthalpies by 0.07 eV per atom and volumes by 1% on average. Its competing phases and elements may have used one too. Put on one zero, their energies agreed within 0.13 meV per atom in nine of ten, but about one magnetic run in fifty ended in another state."}, "notes": ["A learned potential took the relaxation's first steps, and DFT finished it. No distortion of lower symmetry was looked for, except any that an order of spins or orbitals brings, so the crystal may be unstable against one.", "The values with spin–orbit coupling rest on a further run, with no atom moved and the spins started along c. All the others leave it out. In our tests on six compounds, our DFT code and VASP differed by 0.01 eV per atom on average in the coupling's effect on the formation energy.", "The hull is built from a list of measured and predicted phases of these elements, in the same method. Most of those were relaxed by a learned potential and then loosely by DFT, which in a few left the potential's cell as it was.", "In our tests the cohesive energies of 22 transition metals missed by 0.4 eV per atom on average, and a compound carries its elements' errors in proportion.", "The states at the Fermi level are averaged over about 0.1 eV.", "A label such as Ba1 counts that element's sites, in the structure's order.", "The formation energy is relative to bcc Ba, fcc Pt, α-Ga and O₂ molecules.", "Our list of phases has no other structure of this formula, so none was compared.", "Without a U, r²SCAN can turn an insulating oxide or halide with moments into a metal.", "The magnetic orders were compared without spin–orbit coupling, which is strong on Pt, and can change which is lowest.", "r²SCAN can give a metal moments that are too large, or that the real one lacks, and can choose the wrong order."], "caution": "Some of these results are doubtful; see the notes after them.", "structure": {"cell": {"a": 5.738, "c": 28.661}, "sites": [["Ba", "6c", 0, 0, 0.1273], ["Ba", "6c", 0, 0, 0.2864], ["Pt", "3a", 0, 0, 0], ["Pt", "3b", 0, 0, 0.5], ["Ga", "6c", 0, 0, 0.4069], ["O", "18h", 0.1519, 0.8481, 0.4552], ["O", "18h", 0.1639, 0.8361, 0.04]], "relaxed_in": "r²SCAN", "before_relaxation": {"source": "a calculated one from the Alexandria database", "space_group": "R-3m", "cell": {"a": 5.82, "c": 29.125}, "sites": [["Ba", "6c", 0, 0, 0.1268], ["Ba", "6c", 0, 0, 0.2866], ["Pt", "3a", 0, 0, 0], ["Pt", "3b", 0, 0, 0.5], ["Ga", "6c", 0, 0, 0.4073], ["O", "18h", 0.1519, 0.8481, 0.455], ["O", "18h", 0.1634, 0.8366, 0.0402]]}}, "values": {"formation_energy_eV_per_atom": -2.0, "energy_above_hull_meV_per_atom": 40, "cohesive_energy_eV_per_atom": 4.96, "band_gap_eV": 0.0, "states_at_fermi_level_per_eV_per_atom": 0.4, "unenhanced_sommerfeld_coefficient_mJ_per_K2_per_mol_of_atoms": 0.95, "density_g_per_cm3": 7.75, "volume_Å3_per_atom": 13.62, "magnetic_order": "ferromagnetic", "kind_of_order_is_decided_in_this_method": true, "net_moment_μB_per_formula_unit": 1.0, "formation_energy_with_spin_orbit_eV_per_atom": -2.02, "band_gap_with_spin_orbit_eV": 0.0, "states_at_fermi_level_with_spin_orbit_per_eV_per_atom": 0.34, "dimensions_of_bonding": 3, "is_polar": false, "nearest_neighbours_Å": {"Ga–O": 1.94, "Pt–O": 1.98, "Ba–O": 2.8}, "neighbours": {"Ba1": "12 O (6 at 2.88, 3 at 2.99 and 3 at 3.01 Å) [BaO₁₂ anticuboctahedron]", "Ba2": "12 O (3 at 2.80, 6 at 2.88 and 3 at 3.01 Å) [BaO₁₂ cuboctahedron]", "Pt1 and Pt2": "6 O at 1.98 to 1.99 Å [PtO₆ octahedron, angles 83 to 97°]", "Ga": "6 O (3 at 1.94 and 3 at 2.05 Å) [GaO₆ octahedron, angles 79 to 97°]", "O1 and O2": "1 Pt at 1.98 to 1.99 Å, 1 Ga at 1.94 to 2.05 Å (Pt–O–Ga 83 to 175°) and 4 Ba at 2.80 to 3.01 Å"}, "shortest_distances_of_other_pairs_Å": {"Pt–Ga": 2.67, "Ba–Ga": 3.4, "Ba–Pt": 3.5}, "lowest_mixture_of_other_formulas": [{"formula": "BaPtO3", "space_group": "P6_3cm", "share_of_atoms": 0.5, "formation_energy_eV_per_atom": -1.738, "structure_is_by_analogy": true}, {"formula": "BaGa2O4", "space_group": "Cmc2_1", "share_of_atoms": 0.35, "formation_energy_eV_per_atom": -2.454, "structure_is_by_analogy": true}, {"formula": "BaO2", "space_group": "I4/mmm", "share_of_atoms": 0.15, "formation_energy_eV_per_atom": -2.087, "structure_is_from": "the Materials Project"}], "energy_above_that_mixture_meV_per_atom": 40}, "notes_on_the_results": {"notes": ["Through its 12 O, Ba1 shares faces with 7 Ba, 4 Pt and 3 Ga, and corners with 9 Ba and 3 Ga. Through its 12 O, Ba2 shares faces with 7 Ba, 3 Pt and 4 Ga, and corners with 9 Ba and 3 Pt. Through its 6 O, Pt1 shares faces with 8 Ba, and corners with 6 Ga. Through its 6 O, Pt2 shares faces with 6 Ba and 2 Ga, and corners with 6 Ba. Through its 6 O, Ga shares faces with 7 Ba and 1 Pt, and corners with 3 Ba and 3 Pt.", "The Pt ions lie on a symmetry axis and, by a rough count from the net moment, may have their d level partly filled. Uniform strains that split it led to no clearly lower state, but no run started from a Jahn–Teller distortion that alternates from ion to ion. So r²SCAN could have missed a gap that needs such a distortion, or an order of the orbitals or charges."]}, "run_times": {"relaxation_and_ground_state": ["The learned potential PET-MAD, first guess at the structure, which DFT may not use (20 atoms): 17 s on 4 vCPUs (AMD EPYC).", "Our DFT code, r²SCAN single point, 5 runs (20 atoms): from 14 s (108 k-points, light settings) to 24 s (108 k-points, spin-polarised, light settings) on 4 vCPUs (AMD EPYC), summing to 91 s.", "Our DFT code, r²SCAN single point, 15 runs (spin-polarised): from 9 s (20 atoms, 64 k-points, light settings) to 3.4 min (40 atoms, 400 k-points) on 16 vCPUs (AMD EPYC), summing to 12 min.", "Our DFT code, r²SCAN relaxation, 10 runs (spin-polarised): from 25 s (20 atoms, 196 k-points, 6 steps) to 8.3 min (80 atoms, 40 k-points, 12 steps) on 16 vCPUs (AMD EPYC), summing to 27 min.", "Our DFT code, r²SCAN single point (80 atoms, 64 k-points, spin-polarised, light settings): 16 min on 16 vCPUs (AMD EPYC).", "Our DFT code, r²SCAN single point with band energies, 2 runs (20 atoms, 800 k-points, spin-polarised): 52 s (bands at 98 k-points) and 60 s (bands at 21 k-points) on 16 vCPUs (AMD EPYC).", "Our DFT code, r²SCAN single point with density of states (20 atoms, 64 k-points, 512-point k-mesh for the density of states, spin-polarised): 18 s on 16 vCPUs (AMD EPYC).", "Our DFT code, r²SCAN+SOC single point with density of states (20 atoms, 64 k-points, 512-point k-mesh for the density of states): 2.6 min on 16 vCPUs (AMD EPYC).", "Together these used 16 vCPU-hours."]}}